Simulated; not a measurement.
{"property": "core-level binding energies and their shifts (XPS)", "surface": "amorphous SiO₂ with 4.1 OH per nm²", "species": "tBuNH2 (tert-butylamine), after a reaction on the surface. It has become C4H12N (with H from the slab, with no bond to the surface). Within the slab 1 O–H bond opened.", "structure_from": "r²SCAN+rVV10 in our DFT code relaxed it, after a search with a learned potential. That search was for the whole adsorbate and met this product on the way, so other products may lie lower, and the barrier to it wasn't calculated. In that functional it lies at -1.33 eV from the clean slab and the free adsorbate.", "series": ["Core levels of the products of the adsorption of ammonia and the primary amines, RNH2, on amorphous SiO₂ with 4.1 OH per nm², changing the group R", "Core levels of the products of the adsorption of tBuNH2 on hydroxylated amorphous oxides, changing the oxide", "Core levels of the products of the adsorption of tBuNH2 on hydroxylated SiO₂, changing its form and face", "Core levels of the products of the adsorption of tBuNH2 on the metals, nitrides and oxides that meet in selective deposition, changing the surface"], "slab": "The slab was cut from a glass that the learned potential PET-MAD-S 1.6 quenched from the melt, and that r²SCAN+rVV10 relaxed to zero stress. Its lower part is held, and the cut bonds there are capped with H or OH. That potential chose which silanols to condense, and annealed the top, and r²SCAN+rVV10 then chose among several forms. Here its cell has 60 O, 29 Si, 23 H, 4 C and N in all, on 1.45 nm², which makes 0.69 of the added species per nm². This is one patch of 1.5 nm² of one glass, whose sites differ from each other and from other patches'. It has strained small rings, and hollows about 5 Å deep. The clean face is metastable, as a rearranged form of a slab of 101 atoms lies about 1.6 eV lower in r²SCAN+rVV10.", "definition": "A binding energy is the energy that takes one electron out of that atom's core shell, with the other electrons relaxed and the nuclei held, as in the main line of an X-ray photoelectron spectrum (XPS). It counts from the clean face's vacuum level, with the substrate's own lines held where they are on the clean face, as spectra are aligned in practice. A measured spectrum counts from the sample's Fermi level, and so lies several eV lower, so it's the distances between the lines here, the substrate's included, that compare with one. A shift is this line less the other, so that a positive one is a higher binding energy. Its initial-state part is the change in the depth of the shell's Kohn–Sham level without a hole, and its final-state part is the rest, which is negative where the hole is better screened. Satellites, multiplets and vibrations are left out.", "method": "Plane-wave PAW DFT in VASP 6.6.1, in r²SCAN, HSE06 and PBEsol, all on that one structure, with a cutoff of 450 eV, real-space projectors, Gaussian smearing of 0.05 eV, the Γ point, and the Coulomb kernel cut off across the vacuum. The PAW files are O, Si_GW, H, C and N_GW. Each energy is the difference of two self-consistent total energies, with and without the hole (ΔSCF). The hole is spherical and has no spin, and the rest of the core is frozen. The runs have no spin. The electron leaves the slab. Our own classical correction turns the thin slab, with a hole in every cell, into a thick solid with one hole. It treats the hole as a charge in a layered dielectric (after Komsa and Pasquarello, Phys. Rev. Lett. 110, 095505, 2013), whose permittivity is the slab's own answer to a field in r²SCAN. With a hole the bands' fillings are held, with few or no empty bands, so VASP's warnings of too few bands and of their order are expected. The energy is minimised until a step gains under 3 meV, or for at most 16 steps (twice, if those still gain over 30), in PBEsol from the ground state's orbitals, and then in each other functional from the last one's. That aims at the state which grows out of the ground state, though where the hole pulls an empty level down, electrons can drift into it. Charges are Bader's, from critic2, and count the hole's own. They're only a rough guide to a shift, since a hole makes its atom's basin swell, and the border between two atoms of one element moves easily. So a species' gain of Bader electrons overstates what the hole draws from the slab, most of all where its atom is bonded to the surface. A bond here is a distance within about 0.4 Å of the sum of two covalent radii.", "scale": "The calculation gives only differences, so each functional is made to match one measured line of each element, which no shift depends on: N 1s at 405.52 eV in NH3 gas (as given by Jana and Herbert, 2023); C 1s at 290.84 eV in CH4 gas (as given by Wang and Chong, 2025); O 1s at 539.9 eV in H2O gas (as given by Ozaki et al., 2016); Si 2p3/2 at 107.1 eV in SiH4 gas (our estimate from the 107.3 eV that Ozaki et al., 2016 give for Si 2p, which we take for the doublet's centre).", "known_errors": "Our lab check was on OH, water and small molecules on oxides, half of them on TiO₂. r²SCAN missed 14 measured shifts between two lines of one element in one sample by 0.30 eV on average, or 11% of their mean size (HSE06 by 0.31 eV and PBEsol by 0.29 eV), and by 1.1 at most, and had the right sign in 14 of the 14 of 0.2 eV or more. It missed 4 distances between lines of unlike elements by 0.34 eV on average, or 0.16% (HSE06 by 0.26 eV and PBEsol by 0.53 eV), and by 0.5 at most. That met our own marks. It had no case like this one, with such a species on this sort of substrate, so these values' errors may be larger. On the molecules by which we chose the PAW files, r²SCAN's shifts differed on average from those of all-electron PySCF, whose whole core relaxes, by 0.04 eV for N (1%; 8 molecules; 0.02 eV in the final-state part alone), 0.05 eV for C (1%; 10 molecules; 0.03 eV in the final-state part alone), 0.03 eV for O (2%; 8 molecules; 0.05 eV in the final-state part alone) and 0.18 eV for Si (7%; 6 molecules; 0.11 eV in the final-state part alone). In tests on a few insulators and semiconductors, a line moved by 0.03 eV on average and 0.16 at most with the holes twice as far apart, at the same coverage (21 holes, in PBEsol); by 0.03 eV on average and 0.10 at most with a thicker slab (9 holes, in PBEsol); by 0.01 eV on average and 0.08 at most with a finer k-mesh (15 holes, in PBEsol); by 0.03 eV on average and 0.13 at most with a cutoff of 600 eV and exact projectors (9 holes, in r²SCAN). Between our thin slabs of one compound, the distance of the substrate's own lines from each other varies by up to about 0.4 eV (0.7 in SrTiO₃). No shift of a surface species from a free molecule was checked against measurements, and such a one also has the error of the face's vacuum level. The lines are for this coverage, and include the field of the species in the other cells. In three PBEsol tests outside metals, a quarter of the coverage moved a line by 0.14 to 0.37 eV, or 14 to 27% of the species' change to the vacuum level. A line also depends on its structure: bonds 0.02 Å shorter moved one molecule's Hf 4f by 0.22 eV.", "substrate": {"about": "Its own lines are of a hole on one atom near the clean slab's middle, which is only 5 Å under its outermost atoms, moved by their initial-state shifts to the mean of that element's atoms there.", "binding_energy_eV": {"Si 2p3/2": {"r²SCAN": 108.86, "HSE06": 108.91, "PBEsol": 108.59}, "O 1s": {"r²SCAN": 538.2, "HSE06": 538.17, "PBEsol": 538.16}}, "standard_deviation_of_those_atoms'_levels_in_r²SCAN_eV": {"Si": 0.18, "O": 0.16}, "electronic_permittivity_in_the_slab's_middle_in_r²SCAN": 2.3, "change_of_the_vacuum_level_from_the_clean_face's_in_r²SCAN_eV": -0.58}, "lines": [{"line": "N 1s", "atom": "N1", "which_is": "N in C4H12N (which has no bond to the surface), bonded to 3 H and C", "atoms_like_it_with_itself": 1, "bond_lengths_ang": {"H": [1.02, 1.03, 1.09], "C": [1.52]}, "hydrogen_bonds": ["donated to O, 1.51 Å from the H", "donated to O, 2.00 Å from the H"], "height_over_the_clean_face's_outermost_heavy_atom_ang": 0.5, "binding_energy_eV": {"r²SCAN": 407.25, "HSE06": 407.36, "PBEsol": 407.17}, "shifts": [{"from": "free tBuNH2's N bonded to 2 H and C", "eV": {"r²SCAN": 2.73, "HSE06": 2.82, "PBEsol": 2.6}, "initial-state_part_in_r²SCAN_eV": 3.56, "final-state_part_in_r²SCAN_eV": -0.83}], "in_r²SCAN": {"bader_charge_without_and_with_the_hole_e": [-1.22, -1.3], "species'_gain_of_bader_electrons_with_the_hole": 0.14, "correction_for_the_hole's_images_already_included_eV": 2.36}}, {"line": "C 1s", "atom": "C2", "which_is": "C in C4H12N (which has no bond to the surface), bonded to N and 3 C", "atoms_like_it_with_itself": 1, "bond_lengths_ang": {"N": [1.52], "C": [1.52, 1.52, 1.52]}, "height_over_the_clean_face's_outermost_heavy_atom_ang": -0.3, "binding_energy_eV": {"r²SCAN": 292.48, "HSE06": 292.58, "PBEsol": 292.52}, "shifts": [{"from": "free tBuNH2's C bonded to N and 3 C", "eV": {"r²SCAN": 1.0, "HSE06": 1.04, "PBEsol": 0.91}, "initial-state_part_in_r²SCAN_eV": 1.7, "final-state_part_in_r²SCAN_eV": -0.7}], "in_r²SCAN": {"bader_charge_without_and_with_the_hole_e": [0.3, -0.74], "species'_gain_of_bader_electrons_with_the_hole": 0.08, "correction_for_the_hole's_images_already_included_eV": 2.32}}, {"line": "C 1s", "atom": "C3", "which_is": "C in C4H12N (which has no bond to the surface), bonded to 3 H and C", "atoms_like_it_with_itself": 3, "bond_lengths_ang": {"H": [1.09, 1.09, 1.09], "C": [1.52]}, "height_over_the_clean_face's_outermost_heavy_atom_ang": -0.1, "binding_energy_eV": {"r²SCAN": 290.75, "HSE06": 290.78, "PBEsol": 290.71}, "shifts": [{"from": "free tBuNH2's C bonded to 3 H and C", "eV": {"r²SCAN": 0.4, "HSE06": 0.41, "PBEsol": 0.31}, "initial-state_part_in_r²SCAN_eV": 1.09, "final-state_part_in_r²SCAN_eV": -0.69}], "in_r²SCAN": {"bader_charge_without_and_with_the_hole_e": [-0.01, -1.1], "species'_gain_of_bader_electrons_with_the_hole": 0.06, "range_of_the_like_atoms'_initial-state_shifts_from_this_one_eV": [-0.27, 0.11], "correction_for_the_hole's_images_already_included_eV": 2.33}}, {"line": "O 1s", "atom": "O4", "which_is": "surface O bonded to Si", "atoms_like_it_with_itself": 1, "bond_lengths_ang": {"Si": [1.58]}, "hydrogen_bonds": ["accepted from O, 1.40 Å from the H", "accepted from N, 1.51 Å from the H"], "height_over_the_clean_face's_outermost_heavy_atom_ang": -0.1, "binding_energy_eV": {"r²SCAN": 536.2, "HSE06": 536.15, "PBEsol": 536.32}, "shifts": [{"from": "the substrate's own line", "eV": {"r²SCAN": -2.01, "HSE06": -2.02, "PBEsol": -1.84}, "initial-state_part_in_r²SCAN_eV": -1.75, "final-state_part_in_r²SCAN_eV": -0.26}], "in_r²SCAN": {"bader_charge_without_and_with_the_hole_e": [-1.51, -0.83], "correction_for_the_hole's_images_already_included_eV": 2.28}}], "agreement_of_the_functionals": {"shifts_whose_sign_they_agree_on": 4, "shifts_whose_sign_they_disagree_on": 0, "their_mean_span": "0.16 eV, or 10% of the shifts' mean size"}, "clean_face's_top_atoms'_binding_energies_in_r²SCAN_eV": ["O bonded to H and Si, 0.0 Å deep: 537.80", "O bonded to H and Si, 0.4 Å deep: 538.92", "O bonded to 2 Si, 2.8 Å deep: 538.15"], "structure": {"about": "In Å, with z along the outward normal. The atoms with lines are numbered, and the rest of the species and the slab's nearest atoms follow.", "cell_ang": [[12.048, 0.0, 0.0], [-0.184, 12.041, 0.0], [0.0, 0.0, 22.0]], "atoms": ["N1 0.00 0.00 0.00", "C2 -1.30 -0.10 -0.78", "C3 -1.83 -1.52 -0.59", "O4 1.75 -1.84 -0.58", "H 0.68 -0.82 -0.25", "C -0.95 0.18 -2.23", "C -2.26 0.93 -0.21", "H -1.13 -2.26 -0.97", "H -2.03 -1.73 0.46", "H -2.77 -1.62 -1.13", "H -1.83 0.01 -2.85", "H -0.63 1.21 -2.37", "H -0.16 -0.49 -2.59", "H -2.45 0.76 0.85", "H -3.22 0.87 -0.73", "H -1.88 1.95 -0.34", "H 0.47 0.89 -0.22", "H -0.18 -0.04 1.00", "H 2.53 -0.73 -0.93", "Si 1.82 -2.87 -1.77", "O 1.57 2.25 -1.18", "O 8.16 -0.20 -4.01", "O 1.53 -2.05 -3.18", "O 3.12 0.11 -1.17", "O 0.68 -4.03 -1.67", "O 3.20 -3.77 -1.82", "O 8.45 2.40 -2.97", "H 1.41 3.17 -1.40", "Si 2.79 1.45 -1.95", "O -1.43 2.24 -5.06", "O 0.85 3.17 -4.14", "O 5.78 0.55 -0.80", "Si 7.64 1.35 -3.93", "O 6.64 3.00 -1.25", "O 2.40 1.21 -3.52", "Si -0.58 3.61 -4.74", "O 8.79 4.70 -1.77", "Si 7.66 3.69 -2.30", "Si 5.66 1.81 -1.80", "Si 7.78 -1.47 -4.99", "Si 2.06 -2.37 -4.67"]}, "run_times": ["the ground state of a slab in VASP, in PBEsol and then r²SCAN and then HSE06, with its answer to a field (117 atoms): 943 s on 16 vCPUs (Intel Xeon).", "a core hole of a slab in VASP, in PBEsol and then r²SCAN and then HSE06, 4 runs (117 atoms): 421 to 533 s each on 16 vCPUs (AMD EPYC, Intel Xeon)."]}